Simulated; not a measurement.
{"material": "amorphous In₄₆Sn₂₄Zn₂₀Ga₁₀ oxide", "nominal_atomic_percent": {"Ga": 3.97, "In": 18.25, "O": 60.32, "Sn": 9.52, "Zn": 7.94}, "how_its_cells_were_made": "The learned potential PET-MAD-S 1.6 cooled 6 melts of about 99 atoms (starting temperature 3500 to 4000 K) at 78 to 87 K/ps, with its pressure corrected to DFT's, to 45% of their starting temperature, and then to 300 K in a few ps. VASP, in r²SCAN+rVV10 without spin, then relaxed each glass's atoms and volume at 0 K. Springs kept the hot anions from pairing. So fast a quench leaves more disorder than a real glass has, and the composition may really crystallise or unmix.", "cell": "Number 5 of 6. One cell's values scatter about the glass's.", "atoms_in_the_cell": {"Ga": 4, "In": 18, "O": 59, "Sn": 9, "Zn": 8}, "structure": {"method": "A learned potential's quench, last relaxed in r²SCAN+rVV10 by our DFT code.", "cubic_cell_side_angstrom": 10.804, "positions_angstrom": {"Ga": [[7.87, 1.1, 0.23], [8.17, 9.48, 9.09], [9.21, 4.07, 7.31], [10.11, 9.2, 6.2]], "In": [[3.55, 5.16, 10.07], [9.22, 6.41, 3.97], [3.86, 2.83, 7.17], [6.04, 4.82, 4.82], [5.97, 6.78, 2.2], [8.04, 6.68, 7.02], [1.08, 2.76, 2.04], [9.34, 3.21, 4.32], [4.7, 7.47, 7.0], [8.79, 9.61, 3.05], [1.06, 7.12, 1.47], [4.18, 10.01, 4.51], [10.63, 10.19, 0.22], [1.02, 0.66, 4.89], [7.09, 9.72, 5.98], [2.71, 10.78, 1.39], [9.84, 1.1, 7.85], [8.21, 4.36, 1.61]], "O": [[5.74, 3.43, 7.59], [10.8, 4.86, 7.97], [8.18, 3.03, 10.79], [7.21, 7.97, 8.41], [1.46, 9.13, 9.93], [4.6, 6.65, 8.99], [1.02, 1.07, 0.46], [10.62, 7.65, 7.18], [0.3, 10.71, 6.72], [7.15, 2.95, 5.04], [1.42, 3.79, 0.21], [1.45, 6.84, 3.49], [7.33, 5.57, 3.3], [1.19, 9.27, 1.8], [1.94, 6.71, 8.81], [2.44, 2.11, 5.73], [6.37, 0.77, 1.58], [5.41, 4.28, 10.57], [1.31, 4.85, 5.61], [4.23, 9.74, 2.48], [9.44, 8.59, 10.11], [2.26, 9.76, 4.97], [6.97, 8.67, 2.42], [7.64, 0.1, 4.35], [4.62, 6.09, 3.6], [8.7, 9.96, 7.3], [10.62, 6.33, 0.01], [2.94, 6.85, 6.01], [2.87, 6.76, 0.47], [4.19, 9.15, 8.25], [6.12, 0.33, 7.26], [5.26, 3.02, 2.78], [4.12, 4.06, 5.31], [9.69, 7.71, 2.39], [8.99, 0.0, 1.38], [5.41, 8.73, 5.47], [6.16, 6.16, 6.35], [10.8, 1.94, 3.59], [3.41, 1.92, 0.57], [9.07, 0.37, 9.66], [10.05, 2.69, 6.21], [7.43, 6.08, 0.6], [5.3, 7.79, 0.48], [2.79, 3.86, 8.67], [9.93, 4.7, 2.85], [8.25, 2.55, 7.98], [8.95, 5.18, 5.74], [2.47, 4.01, 3.1], [4.96, 1.14, 4.64], [6.68, 10.0, 10.12], [8.18, 2.56, 2.65], [8.57, 8.03, 5.38], [4.07, 10.07, 10.67], [0.68, 2.22, 8.5], [8.05, 5.09, 8.51], [3.51, 1.24, 8.54], [6.17, 1.67, 9.92], [10.42, 9.69, 4.39], [2.44, 1.2, 3.1]], "Sn": [[2.8, 5.6, 4.34], [3.3, 8.22, 9.84], [3.61, 2.57, 3.97], [5.75, 9.65, 1.15], [5.1, 0.09, 8.98], [6.86, 3.54, 9.27], [2.14, 2.17, 9.83], [1.26, 6.24, 7.02], [6.63, 1.63, 3.47]], "Zn": [[0.24, 7.76, 9.25], [1.25, 8.76, 3.74], [8.95, 7.23, 0.61], [0.31, 4.77, 9.83], [6.81, 2.03, 6.69], [1.06, 3.2, 6.76], [5.16, 2.56, 0.8], [6.38, 6.88, 9.85]]}}, "density": {"method": "The volume that VASP's r²SCAN+rVV10 gave after the learned potential's quench.", "known_error": "It was 4% from the measured density (root mean square) in 45 oxide glasses and dense films.", "g_per_cm3": 6.43}, "thermal_conductivity": {"method": "Calculated by the harmonic theory of Allen and Feldman, in r²SCAN+rVV10 without spin, by our plane-wave PAW DFT code. That relaxed the cell's atoms again at its volume, to 0.003 eV/Å, and found its force constants by perturbation theory, at 500 eV and Γ. They were interpolated to 4×4×4 wavevectors, with the long-ranged forces of the Born charges. A mode's diffusivity sums its couplings to the others by the heat flux, and we gave that sum's delta function a Gaussian's standard deviation of 1.1 meV, which is four spacings of the lower half of the modes. The modes have Bose–Einstein statistics, and the structure is frozen at every temperature. Anharmonicity, the long free paths of sound waves, any electrons' heat and a film's interfaces are left out.", "known_error": "It usually reads low, and it failed its check on films. For about 55 bulk oxide glasses at room temperature, it gave a median 0.8 of the measured value, and 0.65 to 1.1 for eight in ten. About a quarter of those were measured as diffusivities, which we multiplied by our own heat capacities. For 19 oxide and nitride films the median was 0.8 too, but that range was 0.5 to 1.6, and it predicted the changes between one laboratory's films no better than assuming none. In–Zn and In–Ga–Zn oxides read 0.45 to 0.75, and no oxide of Hf or Zr could be checked. Other temperatures are nearly unchecked, and the cold values can be much lower still, as Si₃N₄'s was at 100 K.", "cautions": ["Some of these results are doubtful; see the notes after them."], "at_300_k_w_per_m_k": 0.768, "along_x_y_and_z_at_300_k_w_per_m_k": [0.759, 0.758, 0.786], "by_temperature_w_per_m_k": {"100 K": 0.417, "150 K": 0.555, "200 K": 0.652, "250 K": 0.72, "300 K": 0.768, "400 K": 0.826, "500 K": 0.857, "600 K": 0.876}, "notes_on_the_results": {"cautions": ["In this cell, some interpolated modes away from Γ are imaginary, and are left out."]}}, "dielectric_response": {"method": "Perturbation theory in r²SCAN+rVV10 by our DFT code, on a shifted 2×2×2 mesh, with the ions' part from the harmonic modes at Γ. One soft mode can dominate that part in a cell.", "known_error": "These weren't themselves checked against measurements. In 356 oxide cells both constants were a median 2% above those of a method in VASP, whose static constant erred by about 25% against measured oxides. That one was 1.6 to 1.8 times too high for five of nine films with much La or Zr, and only 0.4 to 0.6 of the four highest measured constants, those of Nb₂O₅, SrTa₂O₆, LaLuO₃ and a bismuth borate.", "electronic_dielectric_constant": 4.27, "static_dielectric_constant": 13.3, "mean_born_charges_e": {"Ga": 3.13, "In": 3.26, "O": -2.1, "Sn": 3.98, "Zn": 2.12}}, "run_times": ["r²SCAN+rVV10 relaxation, perturbation theory with a field and Allen–Feldman sums in our DFT code (98 atoms): 675 s on 16 vCPUs (AMD EPYC)."]}